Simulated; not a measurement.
{"material": "amorphous Ga₂₈Sb₂₇Te₃₉Se₆", "nominal_atomic_percent": {"Ga": 28.0, "Sb": 27.0, "Se": 6.0, "Te": 39.0}, "how_its_cells_were_made": "A learned potential (a NEP) cooled 6 melts of about 100 atoms (starting temperature 1200 K) at 0.7 K/ps, under 0.3 GPa, and another, PET-MAD, annealed them. VASP, in r²SCAN+rVV10 without spin, then relaxed each glass's atoms and volume at 0 K. The melts were cooled under a load, which was chosen to bring six trial glasses near their measured densities. So fast a quench leaves more disorder than a real glass has, and the composition may really crystallise or unmix.", "cell": "Number 1 of 6. One cell's values scatter about the glass's.", "atoms_in_the_cell": {"Ga": 27, "Sb": 27, "Se": 6, "Te": 38}, "structure": {"method": "A learned potential's quench, last relaxed in r²SCAN+rVV10 by our DFT code.", "cubic_cell_side_angstrom": 14.614, "positions_angstrom": {"Ga": [[3.04, 3.95, 1.35], [8.67, 9.03, 8.92], [3.42, 13.1, 6.3], [2.78, 7.33, 2.08], [6.31, 11.91, 12.66], [12.34, 11.62, 12.77], [0.52, 0.97, 0.47], [5.69, 11.86, 1.44], [11.96, 7.94, 0.04], [9.77, 0.28, 7.98], [1.49, 2.76, 7.62], [8.38, 11.23, 11.58], [2.46, 9.29, 5.57], [10.21, 5.09, 2.34], [3.17, 5.3, 5.23], [9.98, 14.41, 4.51], [0.69, 7.54, 12.1], [11.84, 2.99, 14.54], [4.36, 0.7, 14.31], [12.18, 2.93, 6.81], [2.12, 3.34, 12.2], [5.35, 2.07, 5.68], [2.15, 11.97, 12.34], [6.42, 2.91, 10.86], [12.38, 14.11, 1.44], [13.61, 0.1, 6.71], [7.07, 5.9, 9.22]], "Sb": [[10.99, 8.76, 7.6], [3.93, 7.31, 9.09], [9.81, 6.32, 6.59], [13.83, 8.39, 3.54], [10.35, 12.22, 7.99], [2.3, 0.64, 9.1], [14.31, 10.2, 9.07], [7.23, 10.47, 5.15], [6.01, 0.26, 3.71], [8.55, 9.75, 0.63], [8.05, 11.73, 2.67], [10.08, 10.56, 5.6], [2.29, 5.73, 10.93], [0.36, 4.77, 9.05], [8.06, 4.38, 12.39], [2.66, 9.91, 9.7], [3.17, 11.56, 2.21], [13.33, 7.83, 10.36], [3.3, 13.94, 3.83], [7.05, 4.2, 5.34], [10.0, 2.6, 11.21], [8.62, 8.51, 11.57], [11.64, 9.65, 2.09], [14.39, 2.76, 11.04], [7.81, 8.04, 2.82], [7.92, 3.71, 2.54], [7.1, 5.91, 0.85]], "Se": [[14.36, 2.23, 5.85], [4.6, 2.18, 1.58], [1.23, 3.24, 14.52], [10.24, 7.3, 3.52], [3.03, 2.94, 5.65], [5.32, 6.0, 4.59]], "Te": [[4.35, 12.42, 11.0], [11.64, 9.11, 12.22], [4.07, 10.69, 7.14], [12.2, 13.15, 5.22], [6.01, 7.22, 11.31], [9.62, 5.24, 9.23], [1.0, 13.23, 7.56], [4.19, 1.72, 11.88], [12.93, 0.66, 13.67], [5.83, 9.74, 14.31], [14.26, 6.55, 14.4], [10.1, 6.12, 14.47], [4.09, 6.08, 0.19], [9.75, 2.04, 5.9], [2.5, 9.37, 12.82], [5.31, 4.0, 8.79], [7.75, 11.58, 8.94], [7.61, 13.44, 5.65], [4.17, 9.04, 3.54], [0.83, 8.86, 1.2], [1.55, 5.24, 3.16], [9.25, 2.22, 14.0], [12.4, 3.7, 2.37], [8.07, 0.79, 10.1], [14.42, 0.31, 2.85], [0.29, 10.59, 4.92], [14.37, 12.29, 11.12], [12.67, 4.57, 12.51], [12.25, 1.12, 8.82], [6.53, 13.9, 14.46], [4.84, 0.26, 7.79], [12.51, 5.4, 6.35], [1.81, 6.99, 6.73], [9.89, 14.59, 1.92], [6.93, 7.77, 7.37], [13.23, 11.69, 0.65], [2.28, 13.64, 14.48], [10.28, 12.98, 12.07]]}}, "density": {"method": "The volume that VASP's r²SCAN+rVV10 gave after the learned potential's quench.", "known_error": "It was about 4% under the measured density in 32 chalcogenide glasses and films.", "g_per_cm3": 5.58}, "thermal_conductivity": {"method": "Calculated by the harmonic theory of Allen and Feldman, in r²SCAN+rVV10 without spin, by our plane-wave PAW DFT code. That relaxed the cell's atoms again at its volume, to 0.003 eV/Å, and found its force constants by perturbation theory, at 420 eV and Γ. They were interpolated to 4×4×4 wavevectors, with the long-ranged forces of the Born charges. A mode's diffusivity sums its couplings to the others by the heat flux, and we gave that sum's delta function a Gaussian's standard deviation of 0.36 meV, which is four spacings of the lower half of the modes. The modes have Bose–Einstein statistics, and the structure is frozen at every temperature. Anharmonicity, the long free paths of sound waves, any electrons' heat and a film's interfaces are left out.", "known_error": "It usually reads low, and it failed its check on changes. For about 35 chalcogenide glasses and films at room temperature, it gave a median of about 0.75 of the measured value, and 0.6 to 1.15 for eight in ten. Most bulk selenides read about 0.7, as did Ge₂Sb₂Te₅, the best-measured film, while one laboratory's films and two Te-rich glasses mostly read high. It followed the changes among bulk Ge–Ga–Se glasses, but among like tellurides it did worse than assuming none. Other temperatures are unchecked, and many such glasses soften or crystallise below 600 K.", "at_300_k_w_per_m_k": 0.157, "along_x_y_and_z_at_300_k_w_per_m_k": [0.156, 0.171, 0.144], "by_temperature_w_per_m_k": {"100 K": 0.146, "150 K": 0.152, "200 K": 0.155, "250 K": 0.156, "300 K": 0.157, "400 K": 0.158, "500 K": 0.158, "600 K": 0.158}}, "dielectric_response": {"method": "Perturbation theory in r²SCAN+rVV10 by our DFT code, on one shifted k-point, with the ions' part from the harmonic modes at Γ. One soft mode can dominate that part in a cell.", "known_error": "These weren't checked against measurements, and defect levels in a quenched cell's gap can inflate them. In 99 chalcogenide cells the electronic constant was a median 6% above that of a method in VASP, and the static one 9%. In this cell, the program warned that the k-points may be too few for this response.", "electronic_dielectric_constant": 16.3, "static_dielectric_constant": 25.8, "mean_born_charges_e": {"Ga": 2.38, "Sb": 0.84, "Se": -2.34, "Te": -1.92}}, "run_times": ["r²SCAN+rVV10 relaxation, perturbation theory with a field and Allen–Feldman sums in our DFT code (98 atoms): 3,501 s on 16 vCPUs (AMD EPYC)."]}